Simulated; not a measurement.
{"formula": "C10H10BrF6N2P", "space_group": "P2_1/c", "property": "band gap", "method": {"name": "HSE06, without phonons or spin–orbit coupling, but for the values that name the coupling", "program": "dft", "known_error": "In our tests on crystals of molecules or rare-gas atoms, HSE06's gap was 2 to 4.6 eV narrower than our G₀W₀'s and 3.8 narrower than one measured band gap, though 0.3 above one edge of absorption."}, "structure": {"cell": {"a": 6.688, "b": 10.445, "c": 9.234, "beta": 91.87}, "sites": [["C", "4e", 0.3249, 0.1967, 0.4815], ["C", "4e", 0.3681, 0.0206, 0.3304], ["C", "4e", 0.3825, 0.684, 0.16], ["C", "4e", 0.4518, 0.5679, 0.2156], ["C", "4e", 0.4964, 0.7497, 0.061], ["H", "4e", 0.2399, 0.7217, 0.1926], ["H", "4e", 0.2294, 0.2421, 0.5588], ["H", "4e", 0.3036, 0.5682, 0.791], ["H", "4e", 0.3669, 0.5142, 0.2927], ["H", "4e", 0.4476, 0.6596, 0.516], ["P", "2a", 0, 0, 0], ["N", "4e", 0.2625, 0.0845, 0.4272], ["Br", "2c", 0, 0, 0.5], ["F", "4e", -0.0029, 0.1062, 0.8726], ["F", "4e", 0.0288, 0.6117, 0.3811], ["F", "4e", 0.241, 0.0149, 0.0184]], "relaxed_in": "r²SCAN+rVV10", "starting_structure": "a measured one from the Crystallography Open Database"}, "values": {"band_gap_eV": 4.87, "gap_type": "direct", "valence_top_at": "Γ", "conduction_bottom_at": "Γ", "least_direct_gap_eV": 4.87, "band_gap_with_spin_orbit_eV": 4.85}, "ground_state": {"method": "r²SCAN+rVV10", "program": "dft", "energy_above_hull_meV_per_atom": 221, "band_gap_eV": 3.95, "magnetic_order": "none"}, "notes_on_the_results": {"notes": ["The gap with spin–orbit coupling is HSE06's, less the 0.02 eV that the coupling takes from the gap in r²SCAN on this structure.", "The remaining notes are on the crystal's structure and ground state.", "Its volume ends 6% smaller than in the measured structure from which it began. The calculation leaves out thermal and zero-point expansion."]}, "run_times": {"this_property": ["HSE06 single point with band energies (60 atoms, 12 k-points, bands at 6 k-points): 37 s on 16 vCPUs (Intel Xeon).", "r²SCAN single point, 2 runs (60 atoms): 10 s (60 k-points) and 14 s (16 k-points) on 16 vCPUs.", "r²SCAN single point with band energies, 2 runs (60 atoms, 16 k-points): 18 s (bands at 5 k-points) and 25 s (bands at 68 k-points) on 16 vCPUs.", "r²SCAN+SOC single point with band energies (60 atoms, 16 k-points, with a search for the band edges over many further k-points): 48 s on 16 vCPUs (Intel Xeon).", "Together these used 41 vCPU-minutes.", "Of these, the runs added for a study of the band edges with spin–orbit coupling (methods run: r²SCAN, r²SCAN+SOC) used 31 vCPU-minutes.", "A calculation may also rest on runs that weren't added for it."]}}